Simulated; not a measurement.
{"formula": "YCuIn", "space_group": "P-62m", "property": "vacancy", "of": {"defect": "Y vacancy", "charge": 0}, "method": {"name": "r²SCAN supercell, relaxed in a fixed cell", "program": "dft", "known_error": "In 25 pure metals the vacancy's energy was 0.3 eV from the measured one on average and up to 1.1 eV off; no alloy or metallic compound was checked, and of magnetic compounds only two oxides, whose O vacancies were 0.3 and 0.9 eV too high."}, "notes": ["It is in a supercell of 54 atoms that repeats every 10.8 Å.", "In the compound the chemical potential of Y is at most its element's, and wherever it is lower, the vacancy costs less by as much."], "structure": {"cell": {"a": 7.488, "c": 3.878}, "sites": [["Y", "3f", 0.4096, 0, 0], ["Cu", "1a", 0, 0, 0], ["Cu", "2d", "1/3", "2/3", 0.5], ["In", "3g", 0.7449, 0, 0.5]], "relaxed_in": "r²SCAN", "starting_structure": "a calculated one from the Materials Project"}, "values": {"formation_energy_with_its_atom_put_in_its_element_eV": 3.13, "the_same_with_no_atom_moved_eV": 3.32, "element_as": "hcp Y (space group P6_3/mmc, ferromagnetic in r²SCAN, unlike the real metal; the moments lower that metal by about 40 meV per Y atom)", "change_of_net_moment_muB": 0.0}, "ground_state": {"method": "r²SCAN", "program": "dft", "energy_above_hull_meV_per_atom": 0, "magnetic_order": "none"}, "notes_on_the_results": {"notes": ["Relaxing moves the nearest atoms: 5 Cu by 0.05 Å outwards; 6 In by 0.08 to 0.21 Å inwards.", "A learned potential (PET-OMat) gave DFT its first guess, and found no other low minimum by pushing the atoms around this vacancy."]}, "run_times": {"this_property": ["The learned potential PET-OMat, relaxations of a supercell with a vacancy (53 atoms, 1 defect position): 48 s on 16 vCPUs (AMD EPYC).", "r²SCAN relaxation in a fixed cell, 2 runs (3×3×3 k-mesh, 4 steps): 65 s (54 atoms) and 69 s (53 atoms) on 16 vCPUs (AMD EPYC).", "r²SCAN single point, 5 runs: from 42 s (53 atoms, 3×3×3 k-mesh) to 3.4 min (53 atoms, 3×3×3 k-mesh, spin-polarised) on 16 vCPUs (AMD EPYC), summing to 11 min.", "r²SCAN single point (9 atoms, 162 k-points): 20 s on 4 vCPUs (AMD EPYC).", "Together these used 3.9 vCPU-hours.", "Its runs, timed or not, include those on the perfect crystal, but not any shared ones behind its element's energy."]}}